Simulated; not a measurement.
{"formula": "Dy6Co2Al", "space_group": "Immm", "property": "altermagnetism and spin splitting", "method": {"name": "r²SCAN", "program": "our DFT code", "known_error": "Its classing of a given order agreed with a second analysis for all 137 antiferromagnets in our tests, so it is as sure as the calculated order and structure."}, "notes": ["The class leaves out the moments of the 4f electrons that are held in the core, and so holds only while those have no order of their own.", "The remaining notes are on the crystal's structure and ground state.", "Dy is calculated as trivalent, with its 4f electrons held in the core, so their moment and levels are left out. Its PAW file is pslibrary's, regenerated with an added f projector that was set by agreement with VASP.", "r²SCAN puts the magnetic metals Cr, Fe and Co too low in energy beside many of their compounds, so one that has been made can seem unstable, most of all where that element is among its competing phases.", "r²SCAN can give a metal moments that are too large, or that the real one lacks, and can choose the wrong order."], "structure": {"cell": {"a": 9.211, "b": 9.574, "c": 9.865}, "sites": [["Dy", "8l", 0, 0.3021, 0.238], ["Dy", "8m", 0.1875, 0, 0.1743], ["Dy", "8n", 0.2827, 0.3189, 0], ["Co", "4g", 0, 0.1706, 0], ["Co", "4i", 0, 0, 0.3876], ["Al", "2b", 0, 0.5, 0.5], ["Al", "2d", 0.5, 0, 0.5]], "relaxed_in": "r²SCAN", "starting_structure": "a calculated one from the Open Quantum Materials Database"}, "values": {"is_altermagnet_without_4f_moments": false, "largest_spin_moment_within_a_sphere_without_4f_moments_μB": 0.8}, "ground_state": {"method": "r²SCAN", "program": "our DFT code", "energy_above_hull_meV_per_atom": 6, "magnetic_order_without_4f_moments": "antiferromagnetic"}, "notes_on_the_results": {"notes": ["In the calculated order, spins are parallel out to 4.16 Å, and opposed in all of the Co1–Co2 pairs at 5.69 Å and in none at 6.26 Å. An element's sites are numbered as they come in the structure. The real crystal's pattern can be another.", "It isn't an altermagnet, since a translation takes one spin's atoms to the other's, which makes the two spins' bands the same at every k-point. None of the orders that were searched is one."]}}